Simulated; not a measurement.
{"formula": "SrFe4Al8", "space_group": "I4/mmm", "property": "electric field gradients and quadrupole couplings", "method": {"name": "r²SCAN", "program": "dft", "known_error": "In our tests on 74 crystals, none a known magnet or with a U, 83 quadrupole couplings lay typically 10% from the measured ones, but small ones can be far off, and in four salts with nearly degenerate d orbitals Fe's Mössbauer splittings were mostly 1.6 to 3 times too large."}, "notes": ["The gradients are for atoms at rest. Vzz is the tensor's principal value of largest size. A coupling is the size of eQVzz/h, for the isotope's tabulated quadrupole moment Q (Stone, IAEA, INDC(NDS)-0833, 2021). A site's number counts its element's sites in the structure's order.", "The gradients are those of the magnetic state, whose order, uneven filling of the orbitals or slight distortion can give a site a gradient or an asymmetry that the structure's symmetry forbids. Where it makes a site's atoms differ, the largest is given. An NQR line leaves out the hyperfine field of that order, which would split it.", "The remaining notes are on the crystal's structure and ground state.", "r²SCAN puts the magnetic metals Cr, Fe and Co too low in energy beside many of their compounds, so one that has been made can seem unstable, most of all where that element is among its competing phases.", "r²SCAN can give a metal moments that are too large, or that the real one lacks, and can choose the wrong order."], "caution": "Some of these results are doubtful; see the notes after them.", "structure": {"cell": {"a": 8.887, "c": 5.052}, "sites": [["Sr", "2a", 0, 0, 0], ["Fe", "8f", 0.25, 0.25, 0.25], ["Al", "8i", 0.343, 0, 0], ["Al", "8j", 0.2694, 0.5, 0]], "relaxed_in": "r²SCAN", "starting_structure": "a calculated one from the Alexandria database"}, "values": {"sites": {"Sr": {"Vzz_1e21_V_per_m2": 5.56, "asymmetry": 0.0, "isotope": "87Sr", "quadrupole_coupling_size_MHz": 41.0, "highest_NQR_line_MHz": 6.83}, "Fe": {"Vzz_1e21_V_per_m2": -3.79, "asymmetry": 0.47}, "Al1": {"Vzz_1e21_V_per_m2": -2.06, "asymmetry": 0.46, "Vzz_axis": "at right angles to c", "isotope": "27Al", "quadrupole_coupling_size_MHz": 7.32, "highest_NQR_line_MHz": 2.11}, "Al2": {"Vzz_1e21_V_per_m2": 2.91, "asymmetry": 0.76, "Vzz_axis": "at right angles to c", "isotope": "27Al", "quadrupole_coupling_size_MHz": 10.3, "highest_NQR_line_MHz": 2.84}}}, "ground_state": {"method": "r²SCAN", "program": "dft", "energy_above_hull_meV_per_atom": 13, "magnetic_order": "ferromagnetic"}, "notes_on_the_results": {"notes": ["By Löwdin's projections, Al1's p orbital along the axis of Vzz holds 0.87 electrons, and the two across it 0.71 each on average; Al2's p orbital along the axis of Vzz holds 0.66 electrons, and the two across it 0.84 each on average. These counts move charge from anions to cations, so they compare only between sites with like neighbours, and to about 0.03 electron. In our tests an imbalance of under 0.2 electron followed the gradient poorly.", "At Sr and Fe, a coarser mesh of k-points may change the gradient by up to a quarter, or by 0.04 × 10²¹ V/m² where it is small."]}, "run_times": {"this_property": ["r²SCAN single point with electric field gradients, 2 runs (13 atoms, spin-polarised): 18 s (500 k-points) and 30 s (1,029 k-points) on 16 vCPUs (AMD EPYC).", "r²SCAN single point (13 atoms, 640 k-points, spin-polarised): 23 s on 16 vCPUs (AMD EPYC).", "Together these used 19 vCPU-minutes."]}}